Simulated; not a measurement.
{"material": "A free film of monoclinic (P2₁/c) HfO2 with (010) faces, 6 layers of cations thick, at its crystal's own lattice, with 2 × (HCl taken up) on each face of the cell", "series": ["A free film of monoclinic (P2₁/c) HfO2 with (010) faces, 6 layers of cations thick, at its crystal's own lattice, with both faces ended alike. What changes is the ending.", "A free film of HfO2 with faces that come from the fluorite cube's {100}, 6 layers of cations thick, at its crystal's own lattice, with 2 × (HCl taken up) on each face of the cell. What changes is the phase and its face.", "A free film of monoclinic (P2₁/c) HfO2 with (010) faces, 6 layers of cations thick, at its crystal's own lattice, with n × (HCl taken up) on each face of the cell. What changes is the number n.", "A free film of a compound in the phase monoclinic (P2₁/c) with (010) faces, 6 layers of cations thick, at its crystal's own lattice, with 2 × (HCl taken up) on each face of the cell. What changes is the compound."], "method": "Plane-wave PAW DFT in VASP 6.6.1, with static nuclei and a 600 eV cutoff, on a neutral periodic film of Hf12O24Cl4H4 with 14 Å of vacuum and a dipole correction. It was cut from the crystal's r²SCAN+rVV10 structure (indexed on a cell of 5.087, 5.183 and 5.249 Å at 90.0°, 99.3° and 90.0°), with a face of 5.087 × 5.249 Å at 80.7°. Energies are on a 2×2 k-mesh that is shifted off Γ. Levels are on a 2×2 one with Γ, which can miss a band's edge, and so are HSE06's energies, as differences from r²SCAN+rVV10's. One-shot HSE06 is HSE06's energy and levels on r²SCAN+rVV10's orbitals, without self-consistency. There is no vibrational energy, substrate or electrode. The learned potential PET-MAD, with an electrostatic term of ours, relaxed 660 arrangements of a face on 2 cuts of the crystal, with the inside held, and then 26 whole films. With its steps, r²SCAN+rVV10 relaxed 2 structures, and this is the lowest that keeps the phase. The others ended +0.33 eV from it. No larger cell was searched, and no other phase unless the film fell into it. Every atom was free, with no symmetry. The other functionals' values are single points on that structure and on its crystal's. By our own marks, a film keeps its phase if at most a twentieth of its middle layers' bonds break, as few are new, and as vectors they lie within 0.42 Å of the crystal's on average. A bond that moves by over 1.2 Å counts as broken.", "known_errors": ["We have no measured energy for this sort of ending.", "The crystals' ionisation energies in HSE06, one-shot or self-consistent, against 9 from photoemission on oxides and GaN: 7% off on average (our mark is 10%), and 3 are too large in size; the changes between them are 71% off (mark 50%), and 24 of 27 go the right way. This missed our marks.", "A search with twice the effort, from another seed, found a lower form, by over 0.02 J/m², in 3 of 34 films with an ending or moved ions that keep their phase. The largest gain was 0.09 J/m², or 8% of their mean surface energy.", "The records give the forms so found, but a film with no such start may have missed as much.", "With hydrogen on the faces, the levels depend on which of several nearly tied arrangements is lowest. In 33 of our first 94 watered films with several forms, those within 0.1 eV of each other differed by over 0.5 eV in the vacuum's step, and by up to 1.9 eV, or 30% of an ionisation energy.", "In PBEsol, Quantum ESPRESSO's energies for each area differ from VASP's by 1.1% on average, in 82 of our bare films.", "On average over the 348 of our bare HfO2 films that had both, one-shot HSE06 differs from self-consistent HSE06 by 0.3% in the energy for each area, +0.05 eV (+0.6%) in the ionisation energy and +0.13 eV (+2.5%) in the gap.", "Another code, our DFT code, with its own PAW files, puts the polar, antipolar and tetragonal crystals' r²SCAN+rVV10 energies over the monoclinic's within 2.1 meV per cation of VASP's, and within 3.5%."], "thickness_at_the_crystal's_density_nm": 1.55, "r²SCAN+rVV10_phase": "Of the 42 bonds that its middle has as cut, it has broken 0, and it has made 0 new. As vectors they lie 0.02 Å from the crystal's. The coordination there is 6.7. So it keeps its phase.", "energies": {"about": "The film's energy over that of its crystal and the gases, for the area of its two faces, so it's their mean. The cell takes up 4 HCl, as free molecules at 0 K.", "surface_energy_J_per_m2": {"r²SCAN+rVV10": -0.095, "r²SCAN": -0.069, "PBEsol": -0.156, "LDA": -0.442, "one-shot HSE06": -0.004, "HSE06": -0.009}, "the_compound's_usual_phase": "monoclinic (P2₁/c)", "the_film's_energy_over_that_phase's_crystal_and_the_gases_meV_per_cation": {"r²SCAN+rVV10": -26.1, "r²SCAN": -19.0, "PBEsol": -42.8, "LDA": -121.2, "one-shot HSE06": -1.0, "HSE06": -2.5}, "coverage": "7.59 × (HCl taken up) per nm²", "energy_of_the_change_from_the_bare_film_eV": {"for": "each (HCl taken up)", "r²SCAN+rVV10": -1.555, "r²SCAN": -1.343, "PBEsol": -1.344, "LDA": -1.788, "one-shot HSE06": -1.181, "HSE06": -1.184, "methods_agree_on_the_sign": "yes"}}, "r²SCAN+rVV10_stress": {"about": "The film's stress beyond its crystal's, as the mean of its two faces. It's positive where a face would shrink, and x is along the cell's first axis.", "surface_stress_N_per_m": {"xx": -3.46, "yy": -2.63, "xy": -0.53}}, "levels_eV": {"the_top's_vacuum_over_the_bottom's": {"r²SCAN+rVV10": 0.0, "r²SCAN": 0.0, "PBEsol": 0.0, "LDA": 0.0, "HSE06": 0.0}, "about_the_edges": "Against the vacuum beside each face. The film's own edges are its last filled and first empty levels, wherever in the film they lie. The crystal's edges are those of the bulk, placed by the mean potential at the middle layers' cations, so they leave out surface states and confinement.", "the_film's_own_edges": {"r²SCAN+rVV10": {"top": {"ionisation_energy": 7.86, "electron_affinity": 3.86}, "bottom": {"ionisation_energy": 7.86, "electron_affinity": 3.86}, "gap": 4.0}, "one-shot HSE06": {"top": {"ionisation_energy": 8.51, "electron_affinity": 3.4}, "bottom": {"ionisation_energy": 8.51, "electron_affinity": 3.4}, "gap": 5.12}, "HSE06": {"top": {"ionisation_energy": 8.48, "electron_affinity": 3.5}, "bottom": {"ionisation_energy": 8.48, "electron_affinity": 3.5}, "gap": 4.98}}, "the_crystal's_edges": {"r²SCAN+rVV10": {"top": {"ionisation_energy": 8.44, "electron_affinity": 3.89}, "bottom": {"ionisation_energy": 8.44, "electron_affinity": 3.89}, "gap": 4.55}, "one-shot HSE06": {"top": {"ionisation_energy": 9.18, "electron_affinity": 3.43}, "bottom": {"ionisation_energy": 9.18, "electron_affinity": 3.43}, "gap": 5.75}, "HSE06": {"top": {"ionisation_energy": 9.19, "electron_affinity": 3.53}, "bottom": {"ionisation_energy": 9.19, "electron_affinity": 3.53}, "gap": 5.66}}, "change_in_the_crystal's_ionisation_energy_from_the_bare_film_as_the_faces'_mean": {"r²SCAN+rVV10": 0.17, "one-shot HSE06": 0.18, "HSE06": 0.17, "methods_agree_on_the_sign": "yes"}}, "r²SCAN+rVV10_structure": {"about": "Coordinations are Hoppe's effective ones, with their weighted bond lengths. An anion's charge is Bader's, with its hydrogens'. A face's anions are those down to 1.2 Å under its outer layer of cations.", "space_group_within_0.05_A": "Pc", "its_cut_leaves_two_like_faces": true, "the_crystal": {"coordination": 6.8, "bond_A": 2.125, "bader_charge_e": 2.65, "anions": ["4 O on 3 cations at 2.08 Å, -1.30 e", "4 O on 4 cations at 2.19 Å, -1.35 e"]}, "layers_of_cations_from_the_top": {"coordination": [6.8, 6.8, 6.7, 6.7, 6.8, 6.8], "bond_A": [2.195, 2.129, 2.126, 2.126, 2.129, 2.195], "bader_charge_e": [2.61, 2.65, 2.65, 2.65, 2.65, 2.61]}, "spacings_between_them_A": [2.584, 2.599, 2.59, 2.599, 2.584], "their_changes_from_the_crystal's_percent": [-0.3, 0.3, -0.1, 0.3, -0.3], "each_face's_anions_and_any_foreign_ones_inside": {"top": ["1 Cl on 1 cation at 2.47 Å, -0.66 e", "1 Cl on 2 cations at 2.59 Å, -0.66 e", "1 O on 3 cations at 2.10 Å, -1.29 e", "2 OH on 2 cations at 2.08 Å, -0.65 e"], "bottom": ["1 Cl on 1 cation at 2.47 Å, -0.66 e", "1 Cl on 2 cations at 2.59 Å, -0.66 e", "1 O on 3 cations at 2.10 Å, -1.29 e", "2 OH on 2 cations at 2.08 Å, -0.65 e"]}, "cell_A": [[5.087, 0.0, 0.0], [0.849, 5.18, 0.0], [0.0, 0.0, 31.7]], "fractional_positions": {"Cl": "0.1246 0.6320 0.7798; 0.5699 0.0340 0.7647; 0.5701 0.5343 0.2353; 0.1248 0.1323 0.2202", "H": "0.7244 0.5712 0.7573; 0.1227 0.2687 0.7507; 0.1229 0.7690 0.2493; 0.7246 0.0715 0.2427", "O": "0.6337 0.5395 0.7313; 0.0842 0.1677 0.7263; 0.9394 0.8320 0.6796; 0.4536 0.0095 0.6637; 0.4370 0.5134 0.6636; 0.9229 0.3299 0.6462; 0.0750 0.6611 0.5967; 0.5557 0.9796 0.5842; 0.5552 0.4805 0.5800; 0.0788 0.1620 0.5659; 0.9265 0.8325 0.5154; 0.4490 0.5165 0.5012; 0.4490 0.0165 0.4988; 0.9266 0.3326 0.4846; 0.0790 0.6621 0.4341; 0.5554 0.9806 0.4200; 0.5558 0.4797 0.4158; 0.0752 0.1612 0.4033; 0.9231 0.8301 0.3538; 0.4372 0.0136 0.3364; 0.4539 0.5098 0.3363; 0.9397 0.3323 0.3204; 0.0844 0.6680 0.2737; 0.6339 0.0398 0.2687", "Hf": "0.2856 0.7943 0.7132; 0.7232 0.2119 0.6955; 0.7273 0.7044 0.6301; 0.2805 0.2902 0.6156; 0.2795 0.7900 0.5476; 0.7258 0.2060 0.5341; 0.7259 0.7060 0.4659; 0.2796 0.2900 0.4524; 0.2807 0.7903 0.3844; 0.7275 0.2046 0.3699; 0.7234 0.7122 0.3045; 0.2858 0.2946 0.2868"}}, "run_times": ["a crystal's r²SCAN+rVV10 relaxation in VASP, with steps from PET-MAD (12 atoms): 473 s on 16 vCPUs (AMD EPYC).", "a search of the faces with the learned potential PET-MAD, 6 runs (36 to 44 atoms): 110 to 227 s each on 16 vCPUs (AMD EPYC, Intel Xeon).", "a film's r²SCAN+rVV10 relaxation in VASP, with steps from PET-MAD, 3 runs (36 to 44 atoms): 463 to 1,226 s each on 16 vCPUs (AMD EPYC, Intel Xeon).", "relaxations with the learned potential PET-MAD, 4 runs (36 to 44 atoms): 20 to 45 s each on 8 vCPUs (AMD EPYC, Intel Xeon).", "a film's single points in VASP, in r²SCAN+rVV10, r²SCAN, PBEsol and the LDA, with Bader's charges by critic2, 2 runs (36 to 44 atoms): 526 to 636 s each on 16 vCPUs (AMD EPYC, Intel Xeon).", "a film's one-shot HSE06 single point in VASP, after one in r²SCAN+rVV10, 2 runs (36 to 44 atoms): 324 to 325 s each on 16 vCPUs (AMD EPYC, Intel Xeon).", "a film's HSE06 single point in VASP, after one in r²SCAN+rVV10, 2 runs (36 to 44 atoms): 2,075 to 2,446 s each on 32 vCPUs (AMD EPYC, Intel Xeon).", "a crystal's single points in VASP, in r²SCAN+rVV10, r²SCAN, PBEsol and the LDA, with Bader's charges by critic2 (12 atoms): 205 s on 8 vCPUs (AMD EPYC).", "a crystal's one-shot HSE06 single point in VASP, after one in r²SCAN+rVV10, 2 runs (12 atoms): 109 to 135 s each on 8 vCPUs (AMD EPYC).", "a crystal's HSE06 single point in VASP, after one in r²SCAN+rVV10 (12 atoms): 406 s on 16 vCPUs (Intel Xeon).", "a crystal's single points in VASP, in r²SCAN+rVV10, r²SCAN, PBEsol and the LDA, with Bader's charges by critic2 (12 atoms): 176 s on 16 vCPUs (AMD EPYC).", "a crystal's HSE06 single point in VASP, after one in r²SCAN+rVV10 (12 atoms): 583 s on 32 vCPUs (AMD EPYC).", "a molecule's r²SCAN+rVV10 relaxation in VASP, and its single points in the other functionals (2 atoms): 239 s on 16 vCPUs (AMD EPYC)."]}